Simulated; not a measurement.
{"formula": "WO2F2", "space_group": "Cmcm", "property": "dielectric response", "method": {"name": "r²SCAN perturbation theory for the field, and r²SCAN+rVV10 finite displacements for the vibrations, at 0 K", "program": "dft", "known_error": "In our tests against measurements, in r²SCAN, electronic permittivities under 5, in transition metals' compounds, were typically 10% off (4 crystals), and static ones under 20 were 4% off (85, mostly measured at room temperature)."}, "notes": ["The indices and the reflectance, at normal incidence, hold well below the gap and above the vibrations, and the polarisability is by Clausius and Mossotti's relation. A single permittivity is a mean over directions, and the single index and the reflectance follow from the mean electronic permittivity. The principal indices are listed lowest first, and the birefringence is their spread.", "Tensors have x along a and y in the plane of a and b, and a Born tensor is that of the atom at its site's listed position, with a row for each direction of the field.", "The listed frequencies are harmonic, at Γ and transverse, with each degenerate set given once. Stability away from Γ wasn't calculated.", "The values leave out spin–orbit coupling.", "The remaining notes are on the crystal's structure and ground state.", "In a wide-gap oxide of Ti, V, Nb, Ta, Mo or W, the gap in r²SCAN+rVV10 is typically 0 to 15% below the measured edge of absorption, by our tests.", "With spin–orbit coupling a gap in r²SCAN+rVV10 is usually too narrow, so it needn't be nearer the real one than the gap without."], "values": {"static_permittivity": 8.63, "electronic_permittivity": 3.68, "ionic_permittivity": 4.94, "refractive_index": 1.92, "principal_refractive_indices": [1.688, 1.961, 2.087], "birefringence": 0.399, "reflectance_below_the_gap": 0.099, "electronic_polarisability_Å3_per_formula_unit": 7.01, "static_permittivity_tensor": [[12.0, 0, 0], [0, 9.42, 0], [0, 0, 4.49]], "electronic_permittivity_tensor": [[4.35, 0, 0], [0, 3.84, 0], [0, 0, 2.85]], "born_charges_e": [{"site": "W", "mean": 6.81, "tensor": [[8.42, 0, 0], [0, 6.97, 0], [0, 0, 5.03]]}, {"site": "O", "mean": -2.32, "tensor": [[-3.57, 2.33, 0], [2.0, -2.75, 0], [0, 0, -0.66]]}, {"site": "F", "mean": -1.08, "tensor": [[-0.64, 0, 0], [0, -0.74, 0.27], [0, 0.26, -1.85]]}], "infrared_active_frequencies_cm-1": [188, 208, 211, 300, 326, 360, 635, 693, 744, 834], "permittivity_that_each_adds": [0.57, 0.78, 0.02, 0.86, 0.52, 0.23, 0.29, 0.04, 1.11, 0.51], "other_optical_frequencies_cm-1": [56, 56, 65, 213, 226, 251, 263, 264, 289, 291, 307, 327, 384, 673, 705, 744, 833], "highest_polar_longitudinal_frequency_cm-1": 1005}, "structure": {"cell": {"a": 5.44, "b": 5.481, "c": 8.343}, "sites": [["W", "4c", 0, 0.1834, 0.25], ["O", "8g", 0.2485, 0.9797, 0.25], ["F", "8f", 0, 0.2532, 0.0323]], "relaxed_in": "r²SCAN+rVV10", "starting_structure": "a calculated one from the Materials Project"}, "ground_state": {"method": "r²SCAN+rVV10", "program": "dft", "energy_above_hull_meV_per_atom": 0, "magnetic_order": "none"}, "notes_on_the_results": {"notes": ["Light that passes straight through the layers has indices of 1.961 and 2.087, which differ by 0.126.", "For a field straight across the layers the static permittivity is 4.49. Of the 4.94 that the ions add to the mean permittivity, 1.11 comes from the vibration at 744 cm⁻¹ (kinetic energy 94% O), 0.86 from that at 300 cm⁻¹ (84% O and 13% W) and 0.78 from that at 208 cm⁻¹ (85% F and 14% W). The lowest vibration that adds 0.1 or more is at 188 cm⁻¹ (81% F), and adds 0.57. The polar vibrations' mean frequency, weighted by what each adds and taken over inverse squares, is 301 cm⁻¹.", "The lowest optical vibration's kinetic energy is 82% W and 12% O, and the highest one's 95% O.", "The structure's symmetry forbids piezoelectricity."]}, "run_times": {"this_property": ["r²SCAN+rVV10 finite-difference Γ-point phonons with their ground state (10 atoms, 72 k-points): 15 s on 16 vCPUs (AMD EPYC).", "r²SCAN DFPT permittivity and Born charges with their ground state (10 atoms, 72 k-points, further k-points of its own for the field's response): 16 s on 16 vCPUs (AMD EPYC).", "Together these used 8.3 vCPU-minutes."]}}